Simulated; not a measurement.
{"formula": "Lu3TaO7", "space_group": "C222_1", "property": "Pockels effect", "method": {"name": "r²SCAN perturbation theory for χ⁽²⁾, the Raman tensors, the Born charges and the vibrations at Γ, in a clamped cell at 0 K and at low optical frequency", "program": "The DFT code, with our own scripts for combining those by Veithen, Gonze and Ghosez's formula", "known_error": "In our tests on ten bulk crystals with gaps over 1.5 eV in r²SCAN, a main entry was typically 16% from the measured one and 0.6 to 1.3 times it, but three or four times off against films of AlN and GaN, and other entries were rougher."}, "notes": ["r is in Voigt's notation, with x, y and z along a, b and c. Symmetry gives the entries that aren't listed, and all change sign in the inverted crystal.", "Each largest value is over all polarisations of the light and directions of the field. The field's sense, which isn't given, is the one that makes r positive, and its parts' signs follow that.", "A field E changes the refractive index n by −n³rE/2.", "The values leave out spin–orbit coupling.", "The remaining notes are on the crystal's structure and ground state.", "In a wide-gap oxide of Ti, V, Nb, Ta, Mo or W, the gap in r²SCAN is typically 0 to 15% below the measured edge of absorption, by our tests.", "With spin–orbit coupling a gap in r²SCAN is usually too narrow, so it needn't be nearer the real one than the gap without."], "values": {"largest_r_pm_per_V": 0.77, "largest_n3r_pm_per_V": 6.74, "largest_n3r_over_the_permittivity_along_the_field_pm_per_V": 0.32, "of_the_largest_r": {"light_polarised": "at θ = 45° from z and φ = 90° from x", "field": "along a", "electrons_part_pm_per_V": 0.05, "ions_part_pm_per_V": 0.72, "clamped_permittivity_along_the_field": 20.9, "vibrations_that_give_most": [{"frequency_cm-1": 358, "part_pm_per_V": -0.44, "kinetic_energy": "100% on O"}, {"frequency_cm-1": 339, "part_pm_per_V": 0.3, "kinetic_energy": "93% on O"}, {"frequency_cm-1": 160, "part_pm_per_V": 0.27, "kinetic_energy": "90% on Lu"}]}, "r_pm_per_V": {"r41": 0.77, "r63": -0.69, "r52": 0.08}, "electrons_parts_pm_per_V": {"r41": 0.05, "r63": 0.05, "r52": 0.05}, "ions_parts_pm_per_V": {"r41": 0.72, "r63": -0.73, "r52": 0.02}, "refractive_indices_for_light_polarised": {"along a": 2.082, "along b": 2.09, "along c": 2.037}}, "structure": {"cell": {"a": 7.437, "b": 10.325, "c": 7.306}, "sites": [["Lu", "4a", 0.0393, 0, 0], ["Lu", "8c", 0.2321, 0.2675, 0.7595], ["Ta", "4a", 0.5028, 0, 0], ["O", "4b", 0, 0.1291, 0.25], ["O", "4b", 0, 0.5727, 0.25], ["O", "4b", 0, 0.8596, 0.25], ["O", "8c", 0.1794, 0.3698, 0.0477], ["O", "8c", 0.2075, 0.3763, 0.475]], "relaxed_in": "r²SCAN", "starting_structure": "a calculated one from the Materials Project"}, "ground_state": {"method": "r²SCAN", "program": "dft", "energy_above_hull_meV_per_atom": 14, "magnetic_order": "none"}, "notes_on_the_results": {"notes": ["The electrons' response keeps r²SCAN's own gap, which is about 3.9 eV on its k-mesh, though a mesh can miss the band edges. The cell is clamped, as above its acoustic resonances, so the part that a piezoelectric strain adds is left out.", "The product n³r is largest for about the same light and field as r.", "The ratio of n³r to the clamped permittivity along the field is largest for about the same light and field as r.", "The remaining notes are on the crystal's structure and ground state.", "Another structure of this formula, one built by analogy with a form of Er₃TaO₇, in space group P-1, lies 6 meV per atom below the crystal."]}, "run_times": {"this_property": ["r²SCAN DFPT Raman tensors and χ⁽²⁾ with their ground state (22 atoms, 3×3×3 k-mesh, 100-point k-mesh for the density and further k-points of its own for the field's response): 3.3 min on 16 vCPUs (AMD EPYC).", "r²SCAN DFPT Γ-point phonons, permittivity and Born charges with their ground state (22 atoms, 36 k-points, further k-points of its own for the field's response): 1.8 min on 16 vCPUs (AMD EPYC).", "Together these used 81 vCPU-minutes."]}}